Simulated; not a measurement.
{"formula": "C16H20FNO2", "space_group": "P1", "property": "electric field gradients and quadrupole couplings", "method": {"name": "r²SCAN+rVV10", "program": "dft", "known_error": "In our tests on 74 crystals, 83 quadrupole couplings of various elements lay typically 10% from the measured ones, and within 25% four times in five, though small ones can be far off."}, "notes": ["The gradients are for atoms at rest. Vzz is the tensor's principal value of largest size. A coupling is the size of eQVzz/h, for the isotope's tabulated quadrupole moment Q (Stone, IAEA, INDC(NDS)-0833, 2021). A site's number counts its element's sites in the structure's order.", "Our tests had no ²H, and no ¹⁴N in a molecule. Where water or a CH₃, NH₃ or NH₄ group turns, a measured coupling is an average, and can be far smaller.", "The remaining notes are on the crystal's structure and ground state.", "In a crystal of molecules, the gap in r²SCAN+rVV10 was typically 35 to 45% narrower than by G₀W₀ in our tests."], "caution": "Some of these results are doubtful; see the notes after them.", "values": {"sites": {"C1": {"Vzz_1e21_V_per_m2": 3.05, "asymmetry": 0.13}, "C2": {"Vzz_1e21_V_per_m2": 3.12, "asymmetry": 0.33}, "C3": {"Vzz_1e21_V_per_m2": 2.94, "asymmetry": 0.06}, "C4": {"Vzz_1e21_V_per_m2": 3.16, "asymmetry": 0.26}, "C5": {"Vzz_1e21_V_per_m2": 3.01, "asymmetry": 0.48}, "C6": {"Vzz_1e21_V_per_m2": -2.25, "asymmetry": 0.65}, "C7": {"Vzz_1e21_V_per_m2": 3.07, "asymmetry": 0.04}, "C8": {"Vzz_1e21_V_per_m2": 2.71, "asymmetry": 0.44}, "C9": {"Vzz_1e21_V_per_m2": 4.58, "asymmetry": 0.15}, "C10": {"Vzz_1e21_V_per_m2": 2.91, "asymmetry": 0.19}, "C11": {"Vzz_1e21_V_per_m2": 2.85, "asymmetry": 0.12}, "C12": {"Vzz_1e21_V_per_m2": 5.69, "asymmetry": 0.12}, "C13": {"Vzz_1e21_V_per_m2": -0.6, "asymmetry": 0.57}, "C14": {"Vzz_1e21_V_per_m2": -0.58, "asymmetry": 0.78}, "C15": {"Vzz_1e21_V_per_m2": -0.67, "asymmetry": 0.56}, "C16": {"Vzz_1e21_V_per_m2": 2.86, "asymmetry": 0.44}, "C17": {"Vzz_1e21_V_per_m2": 3.08, "asymmetry": 0.13}, "C18": {"Vzz_1e21_V_per_m2": 3.1, "asymmetry": 0.31}, "C19": {"Vzz_1e21_V_per_m2": 3.02, "asymmetry": 0.06}, "C20": {"Vzz_1e21_V_per_m2": 3.17, "asymmetry": 0.32}, "C21": {"Vzz_1e21_V_per_m2": -2.26, "asymmetry": 0.7}, "C22": {"Vzz_1e21_V_per_m2": 3.1, "asymmetry": 0.02}, "C23": {"Vzz_1e21_V_per_m2": 3.17, "asymmetry": 0.48}, "C24": {"Vzz_1e21_V_per_m2": 2.71, "asymmetry": 0.43}, "C25": {"Vzz_1e21_V_per_m2": 4.67, "asymmetry": 0.16}, "C26": {"Vzz_1e21_V_per_m2": 5.66, "asymmetry": 0.06}, "C27": {"Vzz_1e21_V_per_m2": 2.94, "asymmetry": 0.17}, "C28": {"Vzz_1e21_V_per_m2": 2.77, "asymmetry": 0.16}, "C29": {"Vzz_1e21_V_per_m2": -0.62, "asymmetry": 0.62}, "C30": {"Vzz_1e21_V_per_m2": -0.53, "asymmetry": 0.91}, "C31": {"Vzz_1e21_V_per_m2": -0.74, "asymmetry": 0.33}, "C32": {"Vzz_1e21_V_per_m2": 3.06, "asymmetry": 0.38}, "H1": {"Vzz_1e21_V_per_m2": 2.64, "asymmetry": 0.08, "isotope": "2H", "quadrupole_coupling_size_MHz": 0.182, "highest_NQR_line_MHz": 0.14}, "H2": {"Vzz_1e21_V_per_m2": 2.83, "asymmetry": 0.05, "isotope": "2H", "quadrupole_coupling_size_MHz": 0.195, "highest_NQR_line_MHz": 0.149}, "H3": {"Vzz_1e21_V_per_m2": 2.64, "asymmetry": 0.06, "isotope": "2H", "quadrupole_coupling_size_MHz": 0.182, "highest_NQR_line_MHz": 0.139}, "H4": {"Vzz_1e21_V_per_m2": 2.77, "asymmetry": 0.06, "isotope": "2H", "quadrupole_coupling_size_MHz": 0.192, "highest_NQR_line_MHz": 0.147}, "H5": {"Vzz_1e21_V_per_m2": 2.73, "asymmetry": 0.04, "isotope": "2H", "quadrupole_coupling_size_MHz": 0.188, "highest_NQR_line_MHz": 0.143}, "H6": {"Vzz_1e21_V_per_m2": 2.64, "asymmetry": 0.05, "isotope": "2H", "quadrupole_coupling_size_MHz": 0.182, "highest_NQR_line_MHz": 0.139}, "H7": {"Vzz_1e21_V_per_m2": 2.7, "asymmetry": 0.09, "isotope": "2H", "quadrupole_coupling_size_MHz": 0.187, "highest_NQR_line_MHz": 0.144}, "H8": {"Vzz_1e21_V_per_m2": 2.56, "asymmetry": 0.06, "isotope": "2H", "quadrupole_coupling_size_MHz": 0.177, "highest_NQR_line_MHz": 0.136}, "H9": {"Vzz_1e21_V_per_m2": 2.67, "asymmetry": 0.02, "isotope": "2H", "quadrupole_coupling_size_MHz": 0.185, "highest_NQR_line_MHz": 0.14}, "H10": {"Vzz_1e21_V_per_m2": 2.9, "asymmetry": 0.05, "isotope": "2H", "quadrupole_coupling_size_MHz": 0.2, "highest_NQR_line_MHz": 0.153}, "H11": {"Vzz_1e21_V_per_m2": 2.7, "asymmetry": 0.02, "isotope": "2H", "quadrupole_coupling_size_MHz": 0.186, "highest_NQR_line_MHz": 0.141}, "H12": {"Vzz_1e21_V_per_m2": 2.84, "asymmetry": 0.06, "isotope": "2H", "quadrupole_coupling_size_MHz": 0.196, "highest_NQR_line_MHz": 0.15}, "H13": {"Vzz_1e21_V_per_m2": 2.76, "asymmetry": 0.03, "isotope": "2H", "quadrupole_coupling_size_MHz": 0.19, "highest_NQR_line_MHz": 0.144}, "H14": {"Vzz_1e21_V_per_m2": 2.75, "asymmetry": 0.02, "isotope": "2H", "quadrupole_coupling_size_MHz": 0.19, "highest_NQR_line_MHz": 0.143}, "H15": {"Vzz_1e21_V_per_m2": 2.86, "asymmetry": 0.05, "isotope": "2H", "quadrupole_coupling_size_MHz": 0.197, "highest_NQR_line_MHz": 0.15}, "H16": {"Vzz_1e21_V_per_m2": 2.95, "asymmetry": 0.04, "isotope": "2H", "quadrupole_coupling_size_MHz": 0.204, "highest_NQR_line_MHz": 0.155}, "H17": {"Vzz_1e21_V_per_m2": 2.84, "asymmetry": 0.05, "isotope": "2H", "quadrupole_coupling_size_MHz": 0.197, "highest_NQR_line_MHz": 0.15}, "H18": {"Vzz_1e21_V_per_m2": 2.87, "asymmetry": 0.05, "isotope": "2H", "quadrupole_coupling_size_MHz": 0.198, "highest_NQR_line_MHz": 0.151}, "H19": {"Vzz_1e21_V_per_m2": 2.63, "asymmetry": 0.03, "isotope": "2H", "quadrupole_coupling_size_MHz": 0.181, "highest_NQR_line_MHz": 0.137}, "H20": {"Vzz_1e21_V_per_m2": 2.77, "asymmetry": 0.06, "isotope": "2H", "quadrupole_coupling_size_MHz": 0.191, "highest_NQR_line_MHz": 0.146}, "H21": {"Vzz_1e21_V_per_m2": 2.75, "asymmetry": 0.05, "isotope": "2H", "quadrupole_coupling_size_MHz": 0.19, "highest_NQR_line_MHz": 0.145}, "H22": {"Vzz_1e21_V_per_m2": 2.62, "asymmetry": 0.08, "isotope": "2H", "quadrupole_coupling_size_MHz": 0.181, "highest_NQR_line_MHz": 0.14}, "H23": {"Vzz_1e21_V_per_m2": 2.62, "asymmetry": 0.06, "isotope": "2H", "quadrupole_coupling_size_MHz": 0.181, "highest_NQR_line_MHz": 0.138}, "H24": {"Vzz_1e21_V_per_m2": 2.76, "asymmetry": 0.07, "isotope": "2H", "quadrupole_coupling_size_MHz": 0.191, "highest_NQR_line_MHz": 0.146}, "H25": {"Vzz_1e21_V_per_m2": 2.59, "asymmetry": 0.06, "isotope": "2H", "quadrupole_coupling_size_MHz": 0.179, "highest_NQR_line_MHz": 0.137}, "H26": {"Vzz_1e21_V_per_m2": 2.59, "asymmetry": 0.06, "isotope": "2H", "quadrupole_coupling_size_MHz": 0.179, "highest_NQR_line_MHz": 0.137}, "H27": {"Vzz_1e21_V_per_m2": 2.75, "asymmetry": 0.06, "isotope": "2H", "quadrupole_coupling_size_MHz": 0.19, "highest_NQR_line_MHz": 0.145}, "H28": {"Vzz_1e21_V_per_m2": 2.72, "asymmetry": 0.09, "isotope": "2H", "quadrupole_coupling_size_MHz": 0.188, "highest_NQR_line_MHz": 0.146}, "H29": {"Vzz_1e21_V_per_m2": 2.7, "asymmetry": 0.03, "isotope": "2H", "quadrupole_coupling_size_MHz": 0.187, "highest_NQR_line_MHz": 0.141}, "H30": {"Vzz_1e21_V_per_m2": 2.89, "asymmetry": 0.06, "isotope": "2H", "quadrupole_coupling_size_MHz": 0.2, "highest_NQR_line_MHz": 0.153}, "H31": {"Vzz_1e21_V_per_m2": 2.76, "asymmetry": 0.03, "isotope": "2H", "quadrupole_coupling_size_MHz": 0.19, "highest_NQR_line_MHz": 0.144}, "H32": {"Vzz_1e21_V_per_m2": 2.86, "asymmetry": 0.07, "isotope": "2H", "quadrupole_coupling_size_MHz": 0.198, "highest_NQR_line_MHz": 0.152}, "H33": {"Vzz_1e21_V_per_m2": 2.66, "asymmetry": 0.03, "isotope": "2H", "quadrupole_coupling_size_MHz": 0.184, "highest_NQR_line_MHz": 0.14}, "H34": {"Vzz_1e21_V_per_m2": 2.91, "asymmetry": 0.04, "isotope": "2H", "quadrupole_coupling_size_MHz": 0.201, "highest_NQR_line_MHz": 0.153}, "H35": {"Vzz_1e21_V_per_m2": 2.86, "asymmetry": 0.05, "isotope": "2H", "quadrupole_coupling_size_MHz": 0.197, "highest_NQR_line_MHz": 0.15}, "H36": {"Vzz_1e21_V_per_m2": 2.91, "asymmetry": 0.05, "isotope": "2H", "quadrupole_coupling_size_MHz": 0.201, "highest_NQR_line_MHz": 0.154}, "H37": {"Vzz_1e21_V_per_m2": 2.63, "asymmetry": 0.01, "isotope": "2H", "quadrupole_coupling_size_MHz": 0.182, "highest_NQR_line_MHz": 0.137}, "H38": {"Vzz_1e21_V_per_m2": 2.75, "asymmetry": 0.02, "isotope": "2H", "quadrupole_coupling_size_MHz": 0.19, "highest_NQR_line_MHz": 0.144}, "H39": {"Vzz_1e21_V_per_m2": 2.78, "asymmetry": 0.06, "isotope": "2H", "quadrupole_coupling_size_MHz": 0.192, "highest_NQR_line_MHz": 0.147}, "H40": {"Vzz_1e21_V_per_m2": 2.87, "asymmetry": 0.05, "isotope": "2H", "quadrupole_coupling_size_MHz": 0.198, "highest_NQR_line_MHz": 0.151}, "O1": {"Vzz_1e21_V_per_m2": 16.8, "asymmetry": 0.58, "isotope": "17O", "quadrupole_coupling_size_MHz": 10.4, "highest_NQR_line_MHz": 2.95}, "O2": {"Vzz_1e21_V_per_m2": -12.8, "asymmetry": 0.59, "isotope": "17O", "quadrupole_coupling_size_MHz": 7.9, "highest_NQR_line_MHz": 2.24}, "O3": {"Vzz_1e21_V_per_m2": 16.7, "asymmetry": 0.56, "isotope": "17O", "quadrupole_coupling_size_MHz": 10.3, "highest_NQR_line_MHz": 2.94}, "O4": {"Vzz_1e21_V_per_m2": -13.0, "asymmetry": 0.55, "isotope": "17O", "quadrupole_coupling_size_MHz": 8.07, "highest_NQR_line_MHz": 2.3}, "N1": {"Vzz_1e21_V_per_m2": -9.77, "asymmetry": 0.11, "Vzz_axis": "at 89° to its shortest bond (to C)", "isotope": "14N", "quadrupole_coupling_size_MHz": 4.83, "highest_NQR_line_MHz": 3.75}, "N2": {"Vzz_1e21_V_per_m2": -9.81, "asymmetry": 0.09, "Vzz_axis": "at 85° to its shortest bond (to C)", "isotope": "14N", "quadrupole_coupling_size_MHz": 4.85, "highest_NQR_line_MHz": 3.75}, "F1": {"Vzz_1e21_V_per_m2": 27.5, "asymmetry": 0.04}, "F2": {"Vzz_1e21_V_per_m2": 27.6, "asymmetry": 0.01}}}, "structure": {"cell": {"a": 8.692, "b": 9.303, "c": 9.453, "alpha": 65.64, "beta": 78.09, "gamma": 76.02}, "sites": [["C", "1a", 0, 0, 0], ["C", "1a", -0.0049, 0.2595, 0.3361], ["C", "1a", 0.0056, 0.1304, 0.858], ["C", "1a", 0.0764, 0.5054, 0.1304], ["C", "1a", 0.0677, 0.8232, 0.6879], ["C", "1a", 0.0967, 0.4495, 0.4019], ["C", "1a", 0.1106, 0.963, 0.1028], ["C", "1a", 0.1207, 0.2268, 0.8172], ["C", "1a", 0.1254, 0.3718, 0.6678], ["C", "1a", 0.2258, 0.0591, 0.0621], ["C", "1a", 0.2308, 0.1902, 0.9208], ["C", "1a", 0.231, 0.7371, 0.6568], ["C", "1a", 0.3523, 0.9873, 0.548], ["C", "1a", 0.3674, 0.8117, 0.6595], ["C", "1a", 0.3855, 0.7984, 0.8219], ["C", "1a", 0.4657, 0.3099, 0.1536], ["C", "1a", 0.5064, 0.7285, 0.2655], ["C", "1a", 0.4975, 0.0554, 0.5413], ["C", "1a", 0.5125, 0.5869, 0.3972], ["C", "1a", 0.5343, 0.8622, 0.8127], ["C", "1a", 0.5848, 0.1306, 0.7314], ["C", "1a", 0.6151, 0.8297, 0.232], ["C", "1a", 0.607, 0.3139, 0.0667], ["C", "1a", 0.6279, 0.5437, 0.497], ["C", "1a", 0.631, 0.3951, 0.643], ["C", "1a", 0.6976, 0.4447, 0.0269], ["C", "1a", 0.7305, 0.7868, 0.3316], ["C", "1a", 0.7374, 0.6445, 0.4629], ["C", "1a", 0.8382, 0.2954, 0.2699], ["C", "1a", 0.8553, 0.3955, 0.0944], ["C", "1a", 0.9213, 0.546, 0.061], ["C", "1a", 0.9585, 0.8702, 0.5906], ["H", "1a", 0.0467, 0.4772, 0.683], ["H", "1a", 0.0413, 0.8492, 0.7933], ["H", "1a", 0.0845, 0.1818, 0.2863], ["H", "1a", 0.1099, 0.8578, 0.2111], ["H", "1a", 0.1174, 0.6128, 0.1167], ["H", "1a", 0.1696, 0.4394, 0.0712], ["H", "1a", 0.2457, 0.3996, 0.6297], ["H", "1a", 0.2432, 0.7221, 0.5458], ["H", "1a", 0.2441, 0.0572, 0.5866], ["H", "1a", 0.3141, 0.0303, 0.1401], ["H", "1a", 0.2809, 0.8668, 0.867], ["H", "1a", 0.3209, 0.2643, 0.891], ["H", "1a", 0.3422, -0.0004, 0.4298], ["H", "1a", 0.3973, 0.6733, 0.9035], ["H", "1a", 0.4154, 0.7589, 0.1897], ["H", "1a", 0.4014, 0.2125, 0.1855], ["H", "1a", 0.4097, 0.4042, 0.1971], ["H", "1a", 0.4258, 0.5108, 0.4216], ["H", "1a", 0.477, 0.7451, 0.6184], ["H", "1a", 0.4814, 0.1835, 0.4726], ["H", "1a", 0.5473, 0.8628, 0.9245], ["H", "1a", 0.5491, 0.4175, 0.7395], ["H", "1a", 0.6025, -0.0019, 0.484], ["H", "1a", 0.6118, 0.9389, 0.1276], ["H", "1a", 0.6402, 0.7855, 0.7794], ["H", "1a", 0.6222, 0.5417, 0.0598], ["H", "1a", 0.6622, 0.221, 0.0213], ["H", "1a", 0.7501, 0.3518, 0.68], ["H", "1a", 0.7445, 0.3588, 0.3306], ["H", "1a", 0.8167, 0.864, 0.3058], ["H", "1a", 0.803, 0.1817, 0.2932], ["H", "1a", 0.8273, 0.6122, 0.5404], ["H", "1a", 0.8325, 0.6235, 0.1112], ["H", "1a", 0.8408, 0.9357, 0.6126], ["H", "1a", 0.9093, 0.9267, 0.0287], ["H", "1a", 0.9195, 0.1555, 0.7792], ["H", "1a", 0.9379, 0.3228, 0.0348], ["H", "1a", 0.9417, 0.612, 0.935], ["H", "1a", 0.9807, 0.1968, 0.4623], ["H", "1a", 0.985, 0.8449, 0.4849], ["O", "1a", 0.0733, 0.3403, 0.5503], ["O", "1a", 0.1501, 0.5709, 0.371], ["O", "1a", 0.5817, 0.2753, 0.6114], ["O", "1a", 0.6329, 0.101, 0.8551], ["N", "1a", 0.0557, 0.4063, 0.2969], ["N", "1a", 0.5281, 0.0265, 0.698], ["F", "1a", 0.2486, 0.5787, 0.7743], ["F", "1a", 0.734, 0.5118, 0.8609]], "relaxed_in": "r²SCAN+rVV10", "starting_structure": "a measured one from the Crystallography Open Database"}, "ground_state": {"method": "r²SCAN+rVV10", "program": "dft", "energy_above_hull_meV_per_atom": 181, "magnetic_order": "none"}, "notes_on_the_results": {"notes": ["By Löwdin's projections, N1's p orbital along the axis of Vzz holds 1.62 electrons, and the two across it 1.17 each on average; N2's p orbital along the axis of Vzz holds 1.62 electrons, and the two across it 1.17 each on average. These counts move charge from anions to cations, so they compare only between sites with like neighbours, and to about 0.03 electron. In our tests such counts followed large changes of a gradient, but not always those of about 10%.", "Where the asymmetry is near 1, Vzz's sign and axis say little.", "The remaining notes are on the crystal's structure and ground state.", "Its volume ends 6% smaller than in the measured structure from which it began. The calculation leaves out thermal and zero-point expansion."]}, "run_times": {"this_property": ["r²SCAN+rVV10 single point with electric field gradients (80 atoms, 64 k-points): 81 s on 16 vCPUs (Intel Xeon).", "r²SCAN+rVV10 single point (80 atoms, 64 k-points): 1.7 min on 16 vCPUs (Intel Xeon).", "Together these used 49 vCPU-minutes."]}}